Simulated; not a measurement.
{"formula": "C7H9NO6S", "space_group": "P-1", "property": "spin–orbit splittings at the band edges", "method": {"name": "r²SCAN with spin–orbit coupling", "program": "dft", "known_error": "In our tests on 11 semiconductors with no atom heavier than tellurium, r²SCAN's split-off energies were typically 5% under the measured ones (in Carrier and Wei, arXiv:cond-mat/0403409), while its gaps are usually too narrow, and its spin splittings have had only one test against measurement (Sakano et al., arXiv:1205.3005)."}, "notes": ["The bands, and so the gap, were made self-consistent with spin–orbit coupling, with no atom moved.", "The crystal has an inversion, which with time reversal keeps every level twofold, so no band's spins are split.", "Coordinates of k are in the reciprocal axes of the conventional cell.", "The remaining notes are on the crystal's structure and ground state.", "In a crystal of molecules, the gap in r²SCAN+rVV10 was typically 35 to 45% narrower than by G₀W₀ in our tests."], "structure": {"cell": {"a": 5.069, "b": 7.428, "c": 11.769, "alpha": 93.11, "beta": 95.42, "gamma": 91.31}, "sites": [["C", "2i", -0.0072, 0.2415, 0.4856], ["C", "2i", 0.049, 0.7668, 0.3919], ["C", "2i", 0.0846, 0.2542, 0.2591], ["C", "2i", 0.1357, 0.8412, 0.7129], ["C", "2i", 0.1825, 0.8466, 0.5989], ["C", "2i", 0.2139, 0.3365, 0.4555], ["C", "2i", 0.2598, 0.3453, 0.3417], ["H", "2i", 0.0394, 0.7608, 0.9132], ["H", "2i", 0.1722, 0.2573, 0.819], ["H", "2i", 0.2386, 0.3675, 0.1217], ["H", "2i", 0.2505, 0.1414, 0.1213], ["H", "2i", 0.2682, 0.9117, 0.779], ["H", "2i", 0.2972, 0.854, 0.2911], ["H", "2i", 0.3527, 0.9219, 0.5757], ["H", "2i", 0.3481, 0.4019, 0.523], ["H", "2i", 0.4279, 0.4212, 0.3165], ["O", "2i", 0.1183, 0.2907, 0.6846], ["O", "2i", 0.2786, 0.8412, 0.3747], ["O", "2i", 0.2457, 0.2327, 0.899], ["O", "2i", 0.3596, 0.5888, 0.134], ["O", "2i", 0.3606, 0.911, 0.1671], ["O", "2i", 0.3671, 0.7842, 0.9726], ["N", "2i", 0.1374, 0.2515, 0.1396], ["S", "2i", 0.4423, 0.7594, 0.0928]], "relaxed_in": "r²SCAN+rVV10", "starting_structure": "a measured one from the Crystallography Open Database"}, "values": {"r²SCAN_gap_without_the_coupling_eV": 3.55, "r²SCAN_gap_with_the_coupling_eV": 3.55, "valence_top_at": "near k = (−0.5, 0.5, 0.17)", "conduction_bottom_at": "zone-boundary point k = (0.5, 0, 0)", "valence_spin_splitting_meV": 0, "valence_spin_splitting_coefficient_α_eV_Å": 0, "conduction_spin_splitting_meV": 0, "conduction_spin_splitting_coefficient_α_eV_Å": 0}, "ground_state": {"method": "r²SCAN+rVV10", "program": "dft", "energy_above_hull_meV_per_atom": 140, "magnetic_order": "none"}, "notes_on_the_results": {"notes": ["Without the coupling, neither edge is a threefold level that lies clear of the other bands, so no split-off energy is given.", "The remaining notes are on the crystal's structure and ground state.", "Its volume ends 5% smaller than in the measured structure from which it began. The calculation leaves out thermal and zero-point expansion."]}, "run_times": {"this_property": ["r²SCAN single point, 2 runs (48 atoms): 8 s (24 k-points) and 26 s (100 k-points) on 16 vCPUs (Intel Xeon).", "r²SCAN single point with band energies, 3 runs (48 atoms, 24 k-points): from 12 s (bands at 29 k-points) to 50 s (bands at 111 k-points) on 16 vCPUs (Intel Xeon), summing to 74 s.", "r²SCAN+SOC single point with band energies (48 atoms, 24 k-points, with a search for the band edges over many further k-points): 29 s on 16 vCPUs (Intel Xeon).", "Together these used 37 vCPU-minutes."]}}